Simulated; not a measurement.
{"fragment": "AlH", "formula": "AlH", "face": "Cu(111)", "about": "Part of a network of reactions for the thermal atomic layer deposition of Cu on itself. The slab was cut from the crystal at rev-vdW-DF2's lattice (a = 3.608 Å), and is 6.2 Å thick, with its lowest 50% of atoms held. In rev-vdW-DF2's tests of this slab with Cl, CO and an adatom, a finer k-mesh than the energies' moved an energy of adsorption by up to 0.02 eV (1.4%), a wider cell (where the site was the same) by 0.03 eV (2.2%), and more held layers by 0.04 eV (3.0%), where the percentages are of those energies' mean size.", "method": "Plane-wave PAW DFT. rev-vdW-DF2 made the structures and vibrations, from starts that learned potentials proposed, and r²SCAN+rVV10, optB88-vdW and RPBE are single points on those structures. optB88-vdW is close kin to rev-vdW-DF2, so their agreement shows little, and RPBE has no dispersion, so it binds large fragments too weakly. A star marks what is adsorbed. Each fragment is alone in its cell on a clean face, where a film that grows is crowded and rough. Energies are electronic, with no zero-point energy unless they say so. The slab is Cu64, with its lowest 32 atoms held, in a cell of 0.90 nm² by 22.5 Å, with a dipole correction. Its k-mesh is 2×2 shifted for structures and 4×4 shifted for energies, which are extrapolated from a Gaussian smearing of 0.2 eV. Each energy had a search for lower electronic states. rev-vdW-DF2's also tested for a magnet, and the other methods have spin only where it found one. Free molecules and solids were relaxed in rev-vdW-DF2 too, in cells and meshes of their own, and each method has one cutoff for them and the slab. Atoms count as bonded within 1.22 times the sum of their covalent radii plus 0.1 Å, and hollows of different stacking aren't told apart. Wavenumbers are with the slab held still, so by the reduced mass the stretch of a bond to one of its atoms is too low, by up to about half where that atom is much the lighter.", "search": "The learned potential PET-MAD relaxed 32 starts, which were made by docking it at random sites. It then tried 16 changes to the lowest. Another learned potential relaxed 48 more starts. DFT relaxed 2 of the proposed structures.", "known_errors": ["Against 9 binding energies of H, O and small molecules on Ru, Rh and Ir, derived from measurements, the mean absolute error was 0.33 eV (29% of the mean size) in rev-vdW-DF2, 0.49 (43%) in r²SCAN+rVV10, 0.33 (29%) in optB88-vdW and 0.29 (25%) in RPBE. In rev-vdW-DF2, all of them were too strong. RPBE's error is mostly that of NH₃ and two alkanes, which it binds too weakly or not at all. In rev-vdW-DF2, 7 differences between them of over 0.2 eV (0.61 on average) were 25% off, and 100% had the right sign. So rev-vdW-DF2 missed our pass mark (0.2 eV and 25%, with differences under 50% off and 85% right in sign). Trends between faces are barely tested. No measured case had a halogen, a precursor or a large ligand, or was on Mo or a compound.", "In all 26 whole reactions that were checked against tabulated enthalpies (of metal halides, carbonyls and RuO₄), all four methods put the way from the gaseous precursor to the film too far uphill, by a mean 1.6 to 1.9 eV a molecule (47% to 57% of the mean size). Their spread doesn't show this error, and how it's shared among the steps is unknown.", "A random 75 early fragments were searched again, about three times as hard and from another seed. In rev-vdW-DF2 that found a state over 0.1 eV lower (3% of a mean formation energy) in 6 of them, by at most 0.8 eV. The larger ones among them had had about 50 to 65 starts on PET-MAD, where later ones have 112."], "first_starts_that_became_something_else_on_PET-MAD": {"Al* + H*": 20}, "formation_energy_eV": {"reaction": "Al(solid) + 0.5 H2(g) → AlH*", "rev-vdW-DF2": -0.21, "r²SCAN+rVV10": -0.24, "optB88-vdW": -0.31, "RPBE": 0.01, "range": "0.32 eV, 166% of their mean size (0.10 eV without RPBE)", "signs": "too near zero to tell"}, "in_rev-vdW-DF2": {"bonded": "Al to 3 Cu", "bonds_to_the_slab_Å": {"Al1–Cu(s)": [2.42, 2.42, 2.43]}, "own_bonds_Å": {"Al1–H2": 1.59}, "bader_charge_e": 0.92, "bader_charges_e": {"Al1": 1.6, "H2": -0.69}, "work_function_eV": {"clean": 5.02, "with_it": 4.92}, "d_band_centre_of_the_bonded_atoms_when_clean_eV": -2.44, "largest_move_of_a_slab_atom_Å": 0.05, "wavenumbers_cm-1": "108 114 288 366 370 1863", "structure_Å": "Al1 0.00 0.00 1.90; H2 0.00 0.00 3.49; Cu(s) -0.02 -1.49 -0.01; Cu(s) -1.32 0.76 0.00; Cu(s) 1.28 0.76 -0.01"}, "run_times": ["a search for a fragment's poses with the learned potential PET-MAD (66 atoms): 111 s on 16 vCPUs (AMD EPYC).", "relaxations with a learned potential, and not DFT (66 atoms): 8 s on one shared H100.", "rev-vdW-DF2 relaxation of a slab, 3 runs (64 to 66 atoms): 33 to 38 s each on 16 vCPUs (AMD EPYC).", "rev-vdW-DF2 single point on a slab, with a search for lower electronic states, 3 runs (64 to 66 atoms): 61 to 355 s each on 16 vCPUs (AMD EPYC, Intel Xeon).", "r²SCAN+rVV10 single point on a slab, with a search for lower electronic states, 2 runs (64 to 66 atoms): 156 to 335 s each on 16 vCPUs (AMD EPYC, Intel Xeon).", "optB88-vdW single point on a slab, with a search for lower electronic states, 2 runs (64 to 66 atoms): 51 to 159 s each on 16 vCPUs (AMD EPYC, Intel Xeon).", "RPBE single point on a slab, with a search for lower electronic states, 2 runs (64 to 66 atoms): 42 to 43 s each on 16 vCPUs (AMD EPYC).", "rev-vdW-DF2 force constants of an adsorbate by finite differences in the DFT code (66 atoms): 139 s on 16 vCPUs (AMD EPYC)."]}